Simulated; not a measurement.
{"formula": "Mg3HgO4", "space_group": "Cmmm", "property": "point defect", "of": {"defect": "Mg vacancy", "site": ["Mg", "4f", 0.25, 0.25, 0.5]}, "method": {"name": "r²SCAN supercell at one k-point, searched from several starting structures in PBEsol, corrected for its size, and set against HSE06's band edges", "program": "VASP 6.6.1, with our DFT code for the band edges and the permittivity, and pydefect 0.10.1 for the correction", "known_error": "This sort of defect wasn't checked systematically, but donors' levels deeper than 0.1 eV were 0.4 eV from measured ones on average, and anion vacancies' 0.6 eV, and localised holes were up to 0.8 eV too deep; formation energies were 0.5 eV off for Schottky and Frenkel pairs, nearly all in halides, and a like calculation of neutral oxygen vacancies was 0.8 eV off."}, "notes": ["At a charge of 0 or above, the vacancy's holes can bond the anions around it in many ways. So further starting structures brought those anions together, or moved one towards the empty site. The most promising new structures, if any, were also relaxed in r²SCAN, and count where it finds them clearly lower. A still lower one isn't ruled out.", "Only the nearest neighbours are listed, so longer bonds may be left out.", "The remaining notes are on the crystal's structure and ground state.", "The gap in r²SCAN is typically 20 to 30% too narrow, by our tests."], "caution": "Some of these results are doubtful; see the notes after them.", "values": {"host_band_gap_eV": 2.15, "stable_charges": [0, -1, -2], "further_charges_may_be_stable": true, "transition_levels": [{"charges": "0/-1", "above_valence_band_eV": null, "below_conduction_band_eV": null}, {"charges": "-1/-2", "above_valence_band_eV": 0.67, "below_conduction_band_eV": 1.48, "kind": "hole localised at the defect"}], "formation_energy_with_fermi_level_at_valence_band_top_eV": {"0": null, "-1": 1.73, "-2": 2.39}, "formation_energy_with_fermi_level_in_mid_gap_eV": 0.25, "growth_for_these_energies": {"chemical_potentials_from_elements_at_0_K_eV": {"Mg": -5.13}, "in_equilibrium_with": ["the phases into which the crystal would decompose, in its place", "elemental Hg", "solid MgO from the Materials Project", "solid MgHgO₂ (structure by analogy)"]}, "unpaired_electrons": {"-1": 1, "-2": 0}}, "structure": {"cell": {"a": 6.297, "b": 8.805, "c": 3.1}, "sites": [["Mg", "2a", 0, 0, 0], ["Mg", "4f", 0.25, 0.25, 0.5], ["Hg", "2b", 0.5, 0, 0], ["O", "4h", 0.2184, 0, 0.5], ["O", "4i", 0, 0.2371, 0]], "relaxed_in": "r²SCAN", "starting_structure": "a guess, made by putting other elements into a known structure and scaling its cell"}, "ground_state": {"method": "r²SCAN", "program": "our DFT code", "energy_above_hull_meV_per_atom": 171, "magnetic_order": "none"}, "notes_on_the_results": {"notes": ["Charges from +2 to −2 were calculated, in a supercell of 96 atoms whose images lie 10.8 Å apart. There, at one mean-value k-point, away from Γ, VASP relaxed 30 defect structures with PBEsol, and then, with r²SCAN, the best at each charge that the defect held. A relaxation stops, often at its first step in the second functional, once it is predicted to gain under 4 meV more in the first or 8 meV in the second, and that gain is counted. One that runs out of steps may have up to 50 meV left. The size correction (after Kumagai and Oba) uses a static permittivity of 18 to 22 by axis. Of two sites it is on the one that is lowest at a charge of −2, by 1.63 eV in PBEsol. Its other charges were started only there, and on another site its levels may differ.", "Aligned by the mean electrostatic potential, HSE06's valence-band top lies 0.74 eV below r²SCAN's, and its conduction-band bottom 0.17 eV above r²SCAN's, whose gap is 1.23 eV with the supercell's settings. These values leave out spin–orbit coupling, which narrows the ground state's gap by 0.05 eV. Unless it is said below, a deep level stays put while those edges move, so its depth changes by that edge's shift.", "The level (0/−1) isn't given: a further hole may well be held like the one before it, but this method can't show how deeply. At the level (−1/−2) the hole is localised on and around one Hg (one with 6 O neighbours). Its energy is taken from the orbital that it empties, in the distorted cell with that orbital filled, since r²SCAN would spread it out, and moves with the valence-band top from r²SCAN to HSE06. In our tests holes that spread this far over their neighbours came out 0.2 to 0.3 eV too deep in a cell of the usual size. It isn't known whether the defect can turn positive.", "At a charge of −2, its 6 nearest O (at first 2.21 Å away) move about 0.25 Å outwards. At a charge of −1 the defect has the localised hole. 31% of its orbital is on one Hg, with 56% in all on four O nearby. The Hg's 6 bonds to O, of 2.25 to 2.47 Å, change by between −0.19 and +0.01 Å.", "At a charge of 0 it or the atoms near it can rearrange, but the best such structure that was found misses being stable by 0.68 eV where it comes nearest: one O atom nearby moves 2.6 Å, into the empty site, and then has 1 O at 1.48 Å.", "By these energies the crystal can't form from O₂ at 1000 K and 1 bar (−1.10 eV for O), so, of the growths that its competing phases allow, the one that needs the least of that gas is taken, whether or not it is the best. These energies put the crystal 171 meV per atom above its competing phases of other formulas, so it is taken as level with them, which narrows the chemical potentials' range or fixes them.", "The following capture's numbers are only for information, and aren't settled, since the carrier is loosely trapped, and in GaN such a one's emission came out 0.8 eV too low. At a charge of −1 the defect can capture an electron from the conduction-band bottom, which frees 1.48 eV. The atoms then move, by 2.5 amu^½ Å in mass-weighted distance, and give 0.94 eV to phonons, so the emission peaks at 0.53 eV. Of that relaxation, 0.34 eV is the correction for the cell's size, mostly for the ions' polarisation beyond it. The motion and its forces are only those within the cell. By the forces that set off that motion, the phonons' mean energy is 61 meV, and so the Huang–Rhys factor is 15. That makes the band 0.57 eV wide at half its height in the cold, and 0.62 eV at 300 K. The two states' parabolas cross 0.08 eV up, which is the classical barrier to capture without light. Any error in HSE06's gap passes into these energies.", "These further numbers aren't settled. By r²SCAN's own states, at +2, +1, 0 and −2, without the trapped one, (0/−2) lies 0.01 eV above the valence-band top.", "By this method a hole also traps itself in the perfect crystal, by 0.34 eV, so no more than the rest of its depth binds it to the defect.", "These numbers aren't settled, and are only for information. With the Fermi level at the valence-band top, the formation energy came out at 1.69 eV or less at a charge of 0. A bound isn't a run's energy, but that of the next charge with a weakly bound carrier added.", "With the Fermi level at the valence-band top, the formation energy is 2.71 eV at a charge of +2. By these runs that charge is never stable, and in a larger cell the defect may not keep it.", "With the Fermi level less than 0.95 eV below the conduction-band bottom its energy is below zero, so it would form until it had pushed the Fermi level back. No growth is in equilibrium with so unstable a crystal. Its own atoms' chemical potentials are on average 0.17 eV higher than those that are used, and one element's may be many times that, which would shift the formation energies, but not the levels."]}, "run_times": {"this_property": ["Our DFT code, r²SCAN single point (8 atoms, 120 k-points): 4 s on 4 vCPUs (AMD EPYC).", "Our DFT code, HSE06 single point with band energies (8 atoms, 225 k-points, bands at 4 k-points): 50 s on 16 vCPUs (AMD EPYC).", "Our DFT code, r²SCAN single point with band energies (8 atoms, 250 k-points, bands at 4 k-points): 4 s on 4 vCPUs (AMD EPYC).", "Our DFT code, r²SCAN DFPT Γ-point phonons, permittivity and Born charges with their ground state (8 atoms, 180 k-points, further k-points of its own for the field's response): 21 s on 16 vCPUs (AMD EPYC).", "pydefect, finite-size charge corrections, 31 runs: 2 to 4 s each on 4 vCPUs, summing to 91 s.", "Its runs, timed or not, include those on the perfect crystal, and any on an element, but not those behind its hull of competing phases."]}}